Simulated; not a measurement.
{"formula": "CaTi(SO4)3", "space_group": "R3c", "property": "electric field gradients and quadrupole couplings", "method": {"name": "r²SCAN", "program": "dft", "known_error": "In our tests on 74 crystals, 83 quadrupole couplings of various elements lay typically 10% from the measured ones, and within 25% four times in five, though small ones can be far off."}, "notes": ["The gradients are for atoms at rest. Vzz is the tensor's principal value of largest size. A coupling is the size of eQVzz/h, for the isotope's tabulated quadrupole moment Q (Stone, IAEA, INDC(NDS)-0833, 2021). A site's number counts its element's sites in the structure's order.", "The remaining notes are on the crystal's structure and ground state.", "The gap in r²SCAN is typically 20 to 30% too narrow, by our tests."], "values": {"sites": {"Ca": {"Vzz_1e21_V_per_m2": 2.01, "asymmetry": 0.0, "isotope": "43Ca", "quadrupole_coupling_size_MHz": 1.98, "highest_NQR_line_MHz": 0.425}, "Ti": {"Vzz_1e21_V_per_m2": -0.94, "asymmetry": 0.0, "Vzz_axis": "along c", "isotope": "49Ti", "quadrupole_coupling_size_MHz": 5.63, "highest_NQR_line_MHz": 1.21}, "S": {"Vzz_1e21_V_per_m2": -4.08, "asymmetry": 0.35, "isotope": "33S", "quadrupole_coupling_size_MHz": 6.85, "highest_NQR_line_MHz": 3.5}, "O1": {"Vzz_1e21_V_per_m2": 12.7, "asymmetry": 0.1, "isotope": "17O", "quadrupole_coupling_size_MHz": 7.87, "highest_NQR_line_MHz": 2.36}, "O2": {"Vzz_1e21_V_per_m2": 13.0, "asymmetry": 0.11, "isotope": "17O", "quadrupole_coupling_size_MHz": 8.03, "highest_NQR_line_MHz": 2.4}, "O3": {"Vzz_1e21_V_per_m2": 14.2, "asymmetry": 0.14, "isotope": "17O", "quadrupole_coupling_size_MHz": 8.8, "highest_NQR_line_MHz": 2.63}, "O4": {"Vzz_1e21_V_per_m2": 14.5, "asymmetry": 0.15, "isotope": "17O", "quadrupole_coupling_size_MHz": 8.97, "highest_NQR_line_MHz": 2.68}}}, "structure": {"cell": {"a": 8.645, "c": 23.01}, "sites": [["Ca", "6a", 0, 0, -0.0001], ["Ti", "6a", 0, 0, 0.2135], ["S", "18b", 0.0842, 0.3671, 0.282], ["O", "18b", 0.0292, 0.207, 0.5674], ["O", "18b", 0.0299, 0.2696, 0.9712], ["O", "18b", 0.1026, 0.21, 0.2629], ["O", "18b", 0.2201, 0.4518, 0.3302]], "relaxed_in": "r²SCAN", "starting_structure": "a calculated one from the Materials Project"}, "ground_state": {"method": "r²SCAN", "program": "dft", "energy_above_hull_meV_per_atom": 0, "magnetic_order": "none"}, "run_times": {"this_property": ["r²SCAN single point with electric field gradients (34 atoms, 108 k-points): 17 s on 16 vCPUs (AMD EPYC)."]}}